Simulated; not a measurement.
{"formula": "Ba4AsI2Cl", "space_group": "P2/m", "property": "relaxed structure and formation energy", "method": {"name": "r²SCAN+rVV10", "program": "dft"}, "notes": ["A learned potential took the relaxation's first steps, and DFT finished it. No distortion of lower symmetry was looked for, except any that an order of spins or orbitals brings, so the crystal may be unstable against one.", "The values with spin–orbit coupling rest on a further run, with no atom moved. All the others leave it out.", "The hull is built from a list of measured and predicted phases of these elements, in the same method. Most of those were relaxed by a learned potential and then loosely by DFT, which in a few left the potential's cell as it was.", "The states at the Fermi level are averaged over about 0.1 eV.", "A label such as Ba1 counts that element's sites, in the structure's order.", "The formation energy is relative to bcc Ba, grey As, solid I₂ and Cl₂ molecules.", "Our list of phases has no other structure of this formula, so none was compared."], "structure": {"cell": {"a": 8.009, "b": 4.716, "c": 8.543, "beta": 108.82}, "sites": [["Ba", "2m", 0.254, 0, 0.7819], ["Ba", "2n", 0.2336, 0.5, 0.2145], ["As", "1a", 0, 0, 0], ["I", "1f", 0, 0.5, 0.5], ["I", "1g", 0.5, 0, 0.5], ["Cl", "1e", 0.5, 0.5, 0]], "relaxed_in": "r²SCAN+rVV10", "before_relaxation": {"source": "a calculated one from the Alexandria database", "space_group": "P2/m", "cell": {"a": 8.165, "b": 4.782, "c": 8.713, "beta": 108.59}, "sites": [["Ba", "2m", 0.2509, 0, 0.7833], ["Ba", "2n", 0.2301, 0.5, 0.2117], ["As", "1a", 0, 0, 0], ["I", "1f", 0, 0.5, 0.5], ["I", "1g", 0.5, 0, 0.5], ["Cl", "1e", 0.5, 0.5, 0]]}}, "values": {"formation_energy_eV_per_atom": -1.829, "energy_above_hull_meV_per_atom": 31, "cohesive_energy_eV_per_atom": 3.85, "band_gap_eV": 0.0, "states_at_fermi_level_per_eV_per_atom": 0.46, "unenhanced_sommerfeld_coefficient_mJ_per_K2_per_mol_of_atoms": 1.08, "density_g_per_cm3": 4.97, "volume_Å3_per_atom": 38.18, "magnetic_order": "none", "formation_energy_with_spin_orbit_eV_per_atom": -1.822, "band_gap_with_spin_orbit_eV": 0.0, "states_at_fermi_level_with_spin_orbit_per_eV_per_atom": 0.46, "dimensions_of_bonding": 3, "is_polar": false, "nearest_neighbours_Å": {"Ba–As": 3.17, "Ba–Cl": 3.23, "Ba–I": 3.51}, "neighbours": {"Ba1": "1 As at 3.17 Å, 2 Cl at 3.25 Å and 3 I (2 at 3.51 and 1 at 3.57 Å) [BaAsCl₂I₃ octahedron, angles 82 to 94°]", "Ba2": "2 As at 3.19 Å, 1 Cl at 3.23 Å and 3 I (1 at 3.52 and 2 at 3.56 Å) [BaAs₂ClI₃ octahedron, angles 82 to 95°]", "As": "6 Ba (2 at 3.17 and 4 at 3.19 Å)", "I1": "6 Ba (4 at 3.51 and 2 at 3.52 Å)", "I2": "6 Ba (4 at 3.56 and 2 at 3.57 Å)", "Cl": "6 Ba (2 at 3.23 and 4 at 3.25 Å)"}, "lowest_mixture_of_other_formulas": [{"formula": "Ba2AsI", "space_group": "R-3m", "share_of_atoms": 0.5, "formation_energy_eV_per_atom": -1.756, "structure_is_by_analogy": true}, {"formula": "BaICl", "space_group": "Pnma", "share_of_atoms": 0.375, "formation_energy_eV_per_atom": -2.617, "structure_is_by_analogy": true}, {"formula": "Ba", "share_of_atoms": 0.125}], "energy_above_that_mixture_meV_per_atom": 31}, "notes_on_the_results": {"notes": ["Through its 1 As, 3 I and 2 Cl, Ba1 shares edges with 12 Ba, and corners with 6 Ba (Ba–As/Cl/I–Ba 180°). Through its 2 As, 3 I and 1 Cl, Ba2 shares edges with 12 Ba, and corners with 6 Ba (Ba–As/Cl/I–Ba 180°).", "No moments survive from a start with parallel spins. The first, coarse run had moments, which died in the relaxation."], "on_the_method": {"known_error": "On compounds with a large volume per atom in our tests, it missed measured formation enthalpies by 0.06 eV per atom and volumes by 1.7% on average. Its competing phases and elements may have used any of our builds. Put on one zero, their energies agreed within 0.13 meV per atom in nine of ten, but about one magnetic run in fifty ended in another state."}}, "run_times": {"relaxation_and_ground_state": ["The learned potential PET-MAD, first guess at the structure, which DFT may not use (8 atoms): 9 s on 4 vCPUs (Intel Xeon).", "r²SCAN+rVV10 single point, 2 runs (8 atoms): 22 s (120 k-points, light settings) and 28 s (32 k-points, spin-polarised) on 4 vCPUs (Intel Xeon).", "r²SCAN+rVV10 single point (8 atoms, 120 k-points, spin-polarised, light settings): 13 s on 16 vCPUs (Intel Xeon).", "r²SCAN+rVV10 relaxation, 2 runs (8 atoms): 24 s (120 k-points, spin-polarised, 6 steps) and 27 s (300 k-points, 4 steps) on 16 vCPUs (Intel Xeon).", "r²SCAN+rVV10 single point with band energies (8 atoms, 144 k-points, bands at 236 k-points): 35 s on 16 vCPUs (Intel Xeon).", "r²SCAN+rVV10 single point with density of states (8 atoms, 72 k-points, 576-point k-mesh for the density of states): 25 s on 16 vCPUs (Intel Xeon).", "r²SCAN+rVV10+SOC single point with density of states (8 atoms, 72 k-points, 576-point k-mesh for the density of states): 48 s on 16 vCPUs (Intel Xeon).", "Together these used 50 vCPU-minutes."]}}